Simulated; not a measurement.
{"formula": "Sr2UVO6", "space_group": "P2_1/c", "property": "magnetic ground state among collinear orders", "method": {"name": "r²SCAN+U (U = 1 eV on uranium and 1 eV on V)", "program": "dft", "known_error": "On oxides and halides with a U in our tests, it told rightly whether a magnet has a net moment or is an antiferromagnet in 158 of 184, missed measured ordered moments by 0.3 μB on average, and gave an order to 10 of 11 that really have none."}, "notes": ["The moments are spins alone, and a site's is that within a sphere whose radius is about 0.4 of its atom's shortest bond.", "The values with spin–orbit coupling rest on a further run, with no atom moved and the spins started along c. All the others leave it out. A small change in an actinide's spin doesn't show that the coupling matters little.", "The moments on uranium are the spins alone, without the orbital moment, which opposes the spin and is usually as large or larger. The real moments on uranium, and their order, may be quite different, or they may vanish.", "In our tests on oxides, the gap in r²SCAN with a U missed measured ones by 0.5 eV on average, and was about as often too wide as too narrow."], "caution": "Some of these results are doubtful; see the notes after them.", "structure": {"cell": {"a": 5.763, "b": 5.781, "c": 10.036, "beta": 124.69}, "sites": [["Sr", "4e", 0.2576, 0.0304, 0.7515], ["U", "2a", 0, 0, 0], ["V", "2d", 0.5, 0, 0.5], ["O", "4e", 0.1835, 0.0153, 0.2522], ["O", "4e", 0.2601, 0.7052, 0.0364], ["O", "4e", 0.3312, 0.2222, 0.0347]], "relaxed_in": "r²SCAN+U (U = 1 eV on uranium and 1 eV on V)", "starting_structure": "a calculated one from the Alexandria database"}, "values": {"magnetic_order": "antiferromagnetic", "kind_of_order_is_decided_in_this_method": false, "net_moment_μB_per_formula_unit": 0.0, "site_moments_μB": {"U": [0.87, -0.87], "V": [1.52, -1.52]}, "with_spin_orbit": {"sizes_of_spin_moments_μB": {"U": 0.81, "V": 1.52}}, "without_it_on_the_same_k_points": {"sizes_of_spin_moments_μB": {"U": 0.87, "V": 1.52}}, "list_of_orders": [{"order": "parallel spins", "energy_meV_per_magnetic_atom": 0}, {"order": "the ground state's order (spins opposed in all of the U–V pairs at 4.08 Å, none at 4.13 Å and none at 7.06 Å)", "energy_meV_per_magnetic_atom": 0.2}, {"order": "spins opposed in half of the U–V pairs at 4.08 Å, none at 4.13 Å and all at 7.06 Å", "energy_meV_per_magnetic_atom": 0.2}, {"order": "spins opposed in half of the U–V pairs at 4.08 Å, none at 4.13 Å and none at 7.06 Å", "energy_meV_per_magnetic_atom": 0.4}, {"order": "U opposed to V (spins opposed in all of the U–V pairs at 4.08 Å, all at 4.13 Å and all at 7.06 Å)", "energy_meV_per_magnetic_atom": 6.2}]}, "ground_state": {"method": "r²SCAN+U", "program": "dft", "energy_above_hull_meV_per_atom": 0}, "notes_on_the_results": {"notes": ["By their coarse meshes of k-points, the list's energies can be several meV off.", "The magnetic order is undecided, since the lowest states are too close to rank with confidence. One of them has a net moment of 3.0 μB per formula unit, and the values are for another. Spins are opposed in all of the U–V pairs at 4.08 Å and in none at 4.13 Å. The spins form alternating (010) layers, 2.9 Å apart. The pairs that O bridges at over 140° are U–O–V at 4.08 Å (157°), all opposed; and U–O–V at 4.13 Å (158°), all parallel.", "This is the lowest state found from 21 collinear starts. The list's distances and energies, per U or V atom, are from rougher runs with fewer k-points, on the structure relaxed from parallel spins. With the two compared states relaxed and with the full k-points, this state lies 0.3 meV per U or V atom below parallel spins. The gap depends on the order: in r²SCAN+U and on the same k-points, another state, with a net moment of 3.0 μB per formula unit, has a gap that is 0.35 eV narrower. The list leaves out further states, from +0.5 up.", "The electrons with a U may settle in several states, and this is the lowest that a search found in this cell."]}}